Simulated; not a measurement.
{"formula": "CrBr2", "space_group": "C2/m", "property": "dielectric response", "method": {"name": "r²SCAN+U+rVV10 (U = 1 eV on Cr) finite displacements for the vibrations and the Born charges, by forces and Berry phases, and HSE06 perturbation theory for the electronic permittivity, at 0 K, in its magnetic order and averaged over that order's domains", "program": "dft", "known_error": "In our tests of this method on magnetic insulators in which HSE06 gave a value, most of them with a U, the electronic permittivity was typically 5% from the measured one (12 crystals, whose mean errors reached 10%), and the static one typically 7% (15, many measured at room temperature, whose mean errors reached 21%), but no tested crystal was made of layers or chains."}, "notes": ["Perturbation theory here doesn't take r²SCAN with spin, so the electronic permittivity is HSE06's, on the same structure.", "The indices and the reflectance, at normal incidence, hold well below the gap and above the vibrations, and the polarisability is by Clausius and Mossotti's relation. A single permittivity is a mean over directions, and the single index and the reflectance follow from the mean electronic permittivity. The principal indices are listed lowest first, and the birefringence is their spread.", "Tensors have x along a and y in the plane of a and b, and a Born tensor is that of the atom at its site's listed position, with a row for each direction of the field.", "The listed frequencies are harmonic, at Γ and transverse, with each degenerate set given once. Stability away from Γ wasn't calculated.", "The remaining notes are on the crystal's structure and ground state.", "In our tests on five chlorides and bromides, the gap in r²SCAN with a U was up to 1.5 eV too narrow.", "r²SCAN+U+rVV10 can choose the wrong magnetic order, or give one to a crystal that really has none."], "caution": "The crystal's structure or ground state is in some doubt; see the notes after the results.", "values": {"static_permittivity": 6.01, "electronic_permittivity": 3.76, "ionic_permittivity": 2.25, "refractive_index": 1.94, "principal_refractive_indices": [1.811, 1.94, 2.056], "birefringence": 0.245, "reflectance_below_the_gap": 0.102, "electronic_polarisability_Å3_per_formula_unit": 9.16, "static_permittivity_tensor": [[8.39, 0, -0.72], [0, 5.83, 0], [-0.72, 0, 3.81]], "electronic_permittivity_tensor": [[3.72, 0, 0.14], [0, 4.23, 0], [0.14, 0, 3.32]], "born_charges_e": [{"site": "Cr", "mean": 1.82, "tensor": [[1.89, 0, 0.07], [0, 2.43, 0], [0.11, 0, 1.15]]}, {"site": "Br", "mean": -0.91, "tensor": [[-0.95, 0, -0.03], [0, -1.21, 0], [-0.06, 0, -0.57]]}], "infrared_active_frequencies_cm-1": [99, 240, 277], "permittivity_that_each_adds": [1.59, 0.53, 0.13], "other_optical_frequencies_cm-1": [73, 123, 166], "highest_polar_longitudinal_frequency_cm-1": 292}, "structure": {"cell": {"a": 7.079, "b": 3.64, "c": 6.236, "beta": 94.62}, "sites": [["Cr", "2a", 0, 0, 0], ["Br", "4i", 0.3511, 0, 0.756]], "relaxed_in": "r²SCAN+U+rVV10 (U = 1 eV on Cr)", "starting_structure": "a calculated one from the Materials Project"}, "ground_state": {"method": "r²SCAN+U+rVV10", "program": "dft", "energy_above_hull_meV_per_atom": 0, "magnetic_order": "antiferromagnetic"}, "notes_on_the_results": {"notes": ["Light that passes straight through the layers has indices of 1.927 and 2.056, which differ by 0.129.", "For a field straight across the layers the static permittivity is 3.81. Of the 2.25 that the ions add to the mean permittivity, 1.59 comes from the vibration at 99 cm⁻¹ (kinetic energy 75% Cr and 25% Br) and 0.53 from that at 240 cm⁻¹ (75% Cr and 25% Br). The polar vibrations' mean frequency, weighted by what each adds and taken over inverse squares, is 114 cm⁻¹.", "The lowest optical vibration's kinetic energy is 100% Br, and the highest one's 75% Cr and 25% Br.", "The structure's symmetry forbids piezoelectricity.", "For comparison, the crystal was relaxed again and calculated wholly in PBEsol, with a U of 2.8 eV on Cr, without dispersion forces. Its volume there is 4.7% larger. That gives a mean electronic permittivity of 4.00 and a static one of 6.14, with the lowest vibration at 65 cm⁻¹. That relaxation, and any run in PBEsol with phonons or Berry phases, count in this record's times, but not in its values.", "The remaining notes are on the crystal's structure and ground state.", "The lowest calculated mixture of competing phases rests on the fitted energy of Cr, with which that metal's compounds are usually off by 0.1 eV for each of its atoms, and seldom by over 0.3. Alloys and other metal-rich compounds of Cr are left out in r²SCAN+U+rVV10, and one of them might lower the mixture.", "In its magnetic order, a distortion shifts atoms by up to 0.02 Å, which is averaged out in the structure that is given."]}, "run_times": {"this_property": ["r²SCAN+U+rVV10 finite-difference Γ-point phonons with their ground state (12 atoms, 48 k-points, spin-polarised): 16 min on 16 vCPUs (AMD EPYC).", "r²SCAN+U+rVV10 single point with Berry-phase polarisation, 19 runs (12 atoms, 80 k-points, spin-polarised): 40 s to 3.0 min each on 16 vCPUs, summing to 23 min.", "HSE06 single point (12 atoms, 18 k-points, spin-polarised): 2.6 min on 16 vCPUs (AMD EPYC).", "HSE06 DFPT permittivity and Born charges with their ground state (12 atoms, 18 k-points, 32-point k-mesh for the field's response in a reduced basis, 2×2×2 k-mesh for the exact exchange in that response, spin-polarised): 1.8 h on 32 vCPUs (Intel Xeon).", "PBEsol+U single point, 4 runs (12 atoms, spin-polarised): from 7 s (18 k-points, light settings) to 22 s (40 k-points) on 4 vCPUs (AMD EPYC), summing to 48 s.", "PBEsol+U search for the lowest filling of the orbitals, 2 runs (12 atoms, 8 k-points, spin-polarised, light settings): 3 to 9 s each on 4 vCPUs (AMD EPYC).", "PBEsol+U relaxation, 2 runs (12 atoms, spin-polarised): 42 s (120 k-points, 2 steps) and 1.8 min (40 k-points, 15 steps) on 16 vCPUs (Intel Xeon).", "PBEsol+U single point with band energies, 4 runs (12 atoms, 120 k-points, spin-polarised): from 23 s (bands at 15 k-points) to 35 s (bands at 141 k-points) on 16 vCPUs, summing to 1.9 min.", "PBEsol+U DFPT Γ-point phonons, permittivity and Born charges with their ground state (12 atoms, 48 k-points, 4×4×4 k-mesh for the field's response in a reduced basis, spin-polarised): 13 min on 16 vCPUs (Intel Xeon).", "Together these used 73 vCPU-hours."]}}